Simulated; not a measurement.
{"formula": "PrZn3P3", "space_group": "P6_3/mmc", "property": "lattice thermal conductivity", "of": {"temperature_K": 300}, "method": {"name": "harmonic phonons by finite displacements in r²SCAN", "program": "Our DFT code for the forces and phonopy 4.13 for the interpolation, with our own scripts for the force constants and sums", "known_error": "In our tests of r²SCAN, 11 of 136 crystals with a measured structure had an imaginary mode, and in 7 crystals whose lowest mode was at 20i to 73i cm⁻¹, VASP's lay within 9 cm⁻¹ of it."}, "notes": ["Our tests of these vibrations against measurement had no crystal with a partly filled 4f shell in the core.", "The remaining notes are on the crystal's structure and ground state.", "Pr is calculated as trivalent, with its 4f electrons held in the core, so their moment and levels are left out. Its PAW file is pslibrary's, regenerated with an added f projector that was set by agreement with VASP."], "caution": "Some of these results are doubtful; see the notes after them.", "values": {"conductivity_W_per_m_K": null}, "structure": {"cell": {"a": 4.032, "c": 20.11}, "sites": [["Pr", "2a", 0, 0, 0], ["Zn", "2c", "1/3", "2/3", 0.25], ["Zn", "4f", "1/3", "2/3", 0.6308], ["P", "2d", "1/3", "2/3", 0.75], ["P", "4f", "1/3", "2/3", 0.0895]], "relaxed_in": "r²SCAN", "starting_structure": "a measured one from the Crystallography Open Database"}, "ground_state": {"method": "r²SCAN", "program": "our DFT code", "energy_above_hull_meV_per_atom": 0, "magnetic_order_without_4f_moments": "none"}, "notes_on_the_results": {"notes": ["No conductivity was calculated, since the Boltzmann equation needs every phonon to be real.", "With so small a gap the electrons are smeared by 0.15 eV, as a metal's are, which can put some of them across it.", "There are imaginary modes at 2 of the 4 wavevectors that were calculated. The lowest calculated mode is 23i cm⁻¹ at Γ. It has 62% of its kinetic energy on Zn and 32% on P, and moves the atoms mostly perpendicular to c. So the crystal would probably distort at 0 K, unless zero-point motion prevents it. Heat can make such a structure stable, which harmonic phonons can't show.", "The remaining notes are on the crystal's structure and ground state.", "In r²SCAN, a gap as narrow as this crystal's is often half the real one, or less."]}, "run_times": {"this_property": ["Our DFT code, r²SCAN single point (14 atoms, 200 k-points): 18 s on 4 vCPUs (AMD EPYC).", "Our DFT code, r²SCAN single point, 44 runs: from 13 s (14 atoms, 768 k-points) to 2.2 min (28 atoms, 384 k-points) on 16 vCPUs (AMD EPYC), summing to 36 min.", "phonopy, phonon spectrum and thermal properties from given force constants (14 atoms): 3 s on 4 vCPUs (AMD EPYC).", "phonopy, phonon density of states from given force constants (14 atoms): 2 s on 4 vCPUs (AMD EPYC).", "Together these used 9.5 vCPU-hours."]}}